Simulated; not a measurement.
{"formula": "Ba2InRuO6", "space_group": "P-3m1", "property": "a calculation that gave no result", "of": {"calculation": "magnetocrystalline anisotropy", "settings": {"functional": "r2SCAN", "self-consistent": false}}, "method": {"name": "magnetocrystalline anisotropy, for the crystal as relaxed in r²SCAN", "program": "dft"}, "notes": ["The remaining notes are on the crystal's structure and ground state.", "A real form can lie above another if it is made at high pressure or temperature. DFT can also misrank two forms, as r²SCAN puts rutile above anatase, and hcp Co above bcc.", "r²SCAN can choose the wrong magnetic order, or give one to a crystal that really has none."], "caution": "The crystal's structure or ground state is in some doubt; see the notes after the results.", "structure": {"cell": {"a": 5.862, "c": 14.509}, "sites": [["Ba", "2c", 0, 0, 0.2473], ["Ba", "2d", "1/3", "2/3", 0.0946], ["Ba", "2d", "1/3", "2/3", 0.4019], ["In", "1a", 0, 0, 0], ["In", "2d", "1/3", "2/3", 0.6514], ["Ru", "1b", 0, 0, 0.5], ["Ru", "2d", "1/3", "2/3", 0.8431], ["O", "6i", 0.1561, 0.8439, 0.5778], ["O", "6i", 0.1728, 0.8272, 0.9155], ["O", "6i", 0.513, 0.487, 0.2427]], "relaxed_in": "r²SCAN", "starting_structure": "a measured one from the Crystallography Open Database"}, "ground_state": {"method": "r²SCAN", "program": "dft", "energy_above_hull_meV_per_atom": 29, "magnetic_order": "antiferromagnetic"}, "notes_on_the_results": {"notes": ["The anisotropy is not settled, since the spins' response to spin–orbit coupling comes out unstable. An unstable response may be the method's fault, or the calculated collinear order may be no minimum.", "The remaining notes are on the crystal's structure and ground state.", "The crystal lies 29 meV per atom above another structure of this formula, one from Alexandria in space group Fm-3m.", "Without a U, the gap in r²SCAN of a compound with moments on an open d shell can be several times too narrow.", "The ground state leaves out spin–orbit coupling, which is strong on Ru, and can change or remove the moments, and with them the order and any gap."]}, "run_times": {"this_calculation": ["r²SCAN single point with force-theorem magnetic anisotropy, stopped by an error, 3 runs (60 atoms, 18 k-points, spin-polarised): 3.5 to 6.0 min each on 16 vCPUs (AMD EPYC), summing to 13 min."]}}